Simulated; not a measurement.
{"formula": "Na4Al3Ge3O12I", "space_group": "P-43n", "property": "orbital make-up of the electronic states", "method": {"name": "r²SCAN, with Löwdin's projections of the states", "program": "our DFT code", "known_error": "In our tests on 61 crystals, our DFT code and VASP agreed within 0.05 eV on a centre and 1 point on a share nine times in ten, but another choice of orbitals often changes a share by 10 to 60% of itself, and typically moves a centre by 0.1 eV, or by 0.3 for an early metal's d and 0.7 for a metal's p."}, "notes": ["Our DFT code projects the states on free atoms' orbitals, made orthogonal by Löwdin's method, and our own script averages over energy, so counts and shares are approximate.", "A shell's centre is the mean energy of the middle 80% of its filled states, over all its element's atoms, and its marks are the means around their 10% and 90% points. Its count includes its share of the bonds, so a formally empty shell has one too.", "What a shell has below the lowest energy that is counted, as in the 2s bands of N, O and F, is left out, so its count can be short.", "Energies are from the valence-band top, and states are counted down to −12 eV, or −17 for Ge 4s. A shell may have gaps between its marks, so its centre is a mean and needn't be a level. Weight in a distant band can pull a mark far out, and the centre too.", "The shares of the highest filled and the lowest empty state are means over any states that are degenerate with them. Those within 0.3 eV can differ, since a flatter band nearby can outweigh that state.", "These states are calculated without spin–orbit coupling, which would split I 5p.", "The remaining notes are on the crystal's structure and ground state.", "The gap in r²SCAN is typically 20 to 30% too narrow, by our tests.", "With spin–orbit coupling a gap in r²SCAN is usually too narrow, so it needn't be nearer the real one than the gap without."], "caution": "Some of these results are doubtful; see the notes after them.", "values": {"filled_shells": {"Al 3p": {"electrons_per_atom": 0.7, "centre_eV": -3.34, "lower_mark_eV": -5.6, "upper_mark_eV": -1.6}, "Ge 4s": {"electrons_per_atom": 0.5, "centre_eV": -7.41, "lower_mark_eV": -7.8, "upper_mark_eV": -6.4}, "Ge 4p": {"electrons_per_atom": 1.0, "centre_eV": -4.19, "lower_mark_eV": -5.3, "upper_mark_eV": -2.4}, "O 2p": {"electrons_per_atom": 5.2, "centre_eV": -2.41, "lower_mark_eV": -5.5, "upper_mark_eV": -1.0}, "I 5p": {"electrons_per_atom": 5.7, "centre_eV": -0.03, "lower_mark_eV": -0.1, "upper_mark_eV": 0.0}}, "shares_within_0.3_eV_of_the_valence_band_top_percent": {"I 5p": 92, "O 2p": 4, "the rest": 4}, "shares_within_0.3_eV_of_the_conduction_band_bottom_percent": {"Ge 4s": 11, "O 2p": 6, "Al 3p": 1, "I 5p": 1, "the rest": 81}, "shares_of_the_highest_filled_state_percent": {"I 5p": 91, "O 2p": 6, "the rest": 2}, "shares_of_the_lowest_empty_state_percent": {"Ge 4s": 11, "O 2p": 4, "the rest": 85}}, "structure": {"cell": {"a": 9.174}, "sites": [["Na", "8e", 0.193, 0.193, 0.193], ["Al", "6c", 0.25, 0.5, 0], ["Ge", "6d", 0.25, 0, 0.5], ["O", "24i", 0.0641, 0.3542, 0.6464], ["I", "2a", 0, 0, 0]], "relaxed_in": "r²SCAN", "starting_structure": "a measured one from the Crystallography Open Database"}, "ground_state": {"method": "r²SCAN", "program": "our DFT code", "energy_above_hull_meV_per_atom": 0, "magnetic_order": "none"}, "notes_on_the_results": {"notes": ["The rest of the states lies in shells that aren't named, such as most elements' outer s, or in no orbital, as between the atoms. At the conduction-band bottom it is so large that the named shells are a poor description. Most metals' empty p shells aren't projected on, so their neighbours' counts and shares take in part of that weight.", "The remaining notes are on the crystal's structure and ground state.", "The ground state's band edges weren't searched for again with spin–orbit coupling, so its gap with that may be too wide."]}, "run_times": {"this_property": ["Our DFT code, r²SCAN single point with density of states (46 atoms, 3×3×3 k-mesh, 6×6×6 k-mesh for the density of states): 67 s on 16 vCPUs (AMD EPYC)."]}}